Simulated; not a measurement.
{"material": "amorphous Hf₀.₉Nb₀.₁O₂.₀₅ on GaN", "family": "amorphous insulators on GaN and silicon carbide", "design": {"channel": "GaN", "host": "Hf", "guest": "Nb", "share": 0.1, "nitrogen": 0}, "what": "one periodic stack of amorphous Hf₀.₉Nb₀.₁O₂.₀₅ and GaN(0001), with two interfaces", "formula": "Ga120Hf32Nb4H18N120O83", "method": "Quenched from the melt with the learned potential PET-MAD, and partly relaxed in r²SCAN with the channel's inner planes held. The barriers use this stack's line-up, HSE06 edges for the channel, and dielectric-dependent PBE0 edges for the vibrating glass. The channel is two mirrored halves, whose backs are capped with hydrogen and face each other across a gap.", "check_against_measurements": {"summary": "Barriers for holes were compared with 18 photoemission values from three groups, mostly of simple oxides on GaN. A change of insulator within one group's values was 0.63 eV off, against 1.03 eV for predicting no change, but among the metal oxides alone it was hardly better than predicting no change. Barriers for electrons failed the same check (1.6 eV off, no better than no change), and oxynitrides, the interface's own dipole and the other properties are unchecked.", "properties": {"barrier for holes": {"bar": "missed, with an error in a change of 0.63 eV, where 0.5 was allowed and predicting no change gives 1.03", "least_change_taken_as_resolved": "0.65 eV"}}, "failed": {"barrier for electrons": "an error in a change of 1.63 eV, against a bar of 0.50 and 1.60 for predicting no change"}}, "known_limit": "Against 12 measured cases on GaN and SiC, ten of this method's conduction edges were within about 0.8 eV, as often high as low. MgO's was about 3 eV too low, and that of an oxide of Al and Ti 1.5 eV too high. So a change in the barrier for electrons between insulators was no better than predicting none.", "caveats": ["By our own rule, a cell is partly crystallised if its cations' strongest Bragg peak is over half a perfect crystal's. Glassy ones have 0.15 to 0.4 of it, and some lie between.", "The hybrid's gaps of these glasses can miss those of real films by about 2 eV either way. Silica's is 9.9 eV against a measured 8.9 (Afanas'ev and Stesmans, 2000), and MgO's barriers on GaN are 2.3 eV for holes and 0.1 for electrons, against a measured 1.2 and 2.8 (Supardan and colleagues, 2019)."], "against_photoemission": "This very pair wasn't compared. In the check's HfO₂ on GaN, the barrier for holes is 0.31 eV above the median of 2 series of measurements (whose values span 1.3 eV). This design may miss by another amount.", "quench_ps": 13.8, "partly_crystallised": false, "strongest_bragg_peak_of_the_cations": 0.316, "barriers_ev": {"electrons": 1.812, "holes": 0.918}, "r2scan_gap_at_one_k_point_ev": 2.325, "largest_force_left_ev_angstrom": 0.091, "structure_from_learned_potential": {"lattice_angstrom": [[9.567, 5.524, 0.0], [-9.567, 5.524, 0.0], [0.0, 0.0, 45.354]], "sites_fractional": [["Ga", 0.9926, 0.4958, 0.6205], ["Ga", 0.1602, 0.8309, 0.6171], ["Ga", 0.998, 0.0039, 0.6174], ["Ga", 0.1691, 0.3364, 0.6188], ["Ga", 0.3275, 0.6651, 0.6176], ["Ga", 0.3324, 0.1652, 0.6211], ["Ga", 0.4956, 0.5014, 0.615], ["Ga", 0.6648, 0.8337, 0.6179], ["Ga", 0.4927, 0.9946, 0.6198], ["Ga", 0.6624, 0.3354, 0.6168], ["Ga", 0.8322, 0.6675, 0.6133], ["Ga", 0.8246, 0.1618, 0.6215], ["N", 0.1585, 0.6621, 0.6044], ["N", 0.3294, 0.9988, 0.6052], ["N", 0.1685, 0.1688, 0.6051], ["N", 0.3291, 0.5012, 0.6029], ["N", 0.4953, 0.8312, 0.6045], ["N", 0.4937, 0.331, 0.6042], ["N", 0.6642, 0.6686, 0.6026], ["N", 0.8315, 0.0033, 0.6045], ["N", 0.6601, 0.1643, 0.6055], ["N", 0.8324, 0.4985, 0.6031], ["N", 0.9985, 0.838, 0.6028], ["N", 0.9954, 0.3294, 0.607], ["Ga", 0.1652, 0.6654, 0.5614], ["Ga", 0.3334, 0.0005, 0.5618], ["Ga", 0.1678, 0.1673, 0.5618], ["Ga", 0.3321, 0.5001, 0.5606], ["Ga", 0.4992, 0.8331, 0.5615], ["Ga", 0.4985, 0.332, 0.5611], ["Ga", 0.666, 0.6675, 0.5602], ["Ga", 0.8333, 0.0011, 0.5615], ["Ga", 0.666, 0.1656, 0.562], ["Ga", 0.834, 0.4992, 0.5605], ["Ga", 0.0008, 0.835, 0.5603], ["Ga", 0.9991, 0.3325, 0.5626], ["N", 0.0, 0.5, 0.5473], ["N", 0.1667, 0.8333, 0.5473], ["N", 0.0, 0.0, 0.5473], ["N", 0.1667, 0.3333, 0.5473], ["N", 0.3333, 0.6667, 0.5473], ["N", 0.3333, 0.1667, 0.5473], ["N", 0.5, 0.5, 0.5473], ["N", 0.6667, 0.8333, 0.5473], ["N", 0.5, 0.0, 0.5473], ["N", 0.6667, 0.3333, 0.5473], ["N", 0.8333, 0.6667, 0.5473], ["N", 0.8333, 0.1667, 0.5473], ["Ga", 0.0, 0.5, 0.5041], ["Ga", 0.1667, 0.8333, 0.5041], ["Ga", 0.0, 0.0, 0.5041], ["Ga", 0.1667, 0.3333, 0.5041], ["Ga", 0.3333, 0.6667, 0.5041], ["Ga", 0.3333, 0.1667, 0.5041], ["Ga", 0.5, 0.5, 0.5041], ["Ga", 0.6667, 0.8333, 0.5041], ["Ga", 0.5, 0.0, 0.5041], ["Ga", 0.6667, 0.3333, 0.5041], ["Ga", 0.8333, 0.6667, 0.5041], ["Ga", 0.8333, 0.1667, 0.5041], ["N", 0.1667, 0.6667, 0.49], ["N", 0.3333, 1.0, 0.49], ["N", 0.1667, 0.1667, 0.49], ["N", 0.3333, 0.5, 0.49], ["N", 0.5, 0.8333, 0.49], ["N", 0.5, 0.3333, 0.49], ["N", 0.6667, 0.6667, 0.49], ["N", 0.8333, 1.0, 0.49], ["N", 0.6667, 0.1667, 0.49], ["N", 0.8333, 0.5, 0.49], ["N", 0.0, 0.8333, 0.49], ["N", 1.0, 0.3333, 0.49], ["Ga", 0.1667, 0.6667, 0.4468], ["Ga", 0.3333, 1.0, 0.4468], ["Ga", 0.1667, 0.1667, 0.4468], ["Ga", 0.3333, 0.5, 0.4468], ["Ga", 0.5, 0.8333, 0.4468], ["Ga", 0.5, 0.3333, 0.4468], ["Ga", 0.6667, 0.6667, 0.4468], ["Ga", 0.8333, 1.0, 0.4468], ["Ga", 0.6667, 0.1667, 0.4468], ["Ga", 0.8333, 0.5, 0.4468], ["Ga", 0.0, 0.8333, 0.4468], ["Ga", 1.0, 0.3333, 0.4468], ["N", 0.0, 0.5, 0.4327], ["N", 0.1667, 0.8333, 0.4327], ["N", 0.0, 0.0, 0.4327], ["N", 0.1667, 0.3333, 0.4327], ["N", 0.3333, 0.6667, 0.4327], ["N", 0.3333, 0.1667, 0.4327], ["N", 0.5, 0.5, 0.4327], ["N", 0.6667, 0.8333, 0.4327], ["N", 0.5, 0.0, 0.4327], ["N", 0.6667, 0.3333, 0.4327], ["N", 0.8333, 0.6667, 0.4327], ["N", 0.8333, 0.1667, 0.4327], ["Ga", 0.0, 0.5, 0.3896], ["Ga", 0.1667, 0.8333, 0.3896], ["Ga", 0.0, 0.0, 0.3896], ["Ga", 0.1667, 0.3333, 0.3896], ["Ga", 0.3333, 0.6667, 0.3896], ["Ga", 0.3333, 0.1667, 0.3896], ["Ga", 0.5, 0.5, 0.3896], ["Ga", 0.6667, 0.8333, 0.3896], ["Ga", 0.5, 0.0, 0.3896], ["Ga", 0.6667, 0.3333, 0.3896], ["Ga", 0.8333, 0.6667, 0.3896], ["Ga", 0.8333, 0.1667, 0.3896], ["N", 0.1667, 0.6667, 0.3755], ["N", 0.3333, 1.0, 0.3755], ["N", 0.1667, 0.1667, 0.3755], ["N", 0.3333, 0.5, 0.3755], ["N", 0.5, 0.8333, 0.3755], ["N", 0.5, 0.3333, 0.3755], ["N", 0.6667, 0.6667, 0.3755], ["N", 0.8333, 1.0, 0.3755], ["N", 0.6667, 0.1667, 0.3755], ["N", 0.8333, 0.5, 0.3755], ["N", 0.0, 0.8333, 0.3755], ["N", 1.0, 0.3333, 0.3755], ["H", 0.3333, 1.0, 0.353], ["H", 0.1667, 0.1667, 0.353], ["H", 0.3333, 0.5, 0.353], ["H", 0.5, 0.8333, 0.353], ["H", 0.6667, 0.6667, 0.353], ["H", 0.6667, 0.1667, 0.353], ["H", 0.8333, 0.5, 0.353], ["H", 0.0, 0.8333, 0.353], ["H", 1.0, 0.3333, 0.353], ["Ga", 0.0009, 0.5012, 0.9988], ["Ga", 0.1675, 0.8379, 0.9993], ["Ga", 0.0016, 0.0023, 1.0], ["Ga", 0.1692, 0.3372, 0.9996], ["Ga", 0.335, 0.6706, 0.999], ["Ga", 0.3345, 0.1707, 0.001], ["Ga", 0.5047, 0.5023, 0.0006], ["Ga", 0.6695, 0.8347, 0.9981], ["Ga", 0.4975, 0.0008, 0.0054], ["Ga", 0.6674, 0.3351, 0.0023], ["Ga", 0.832, 0.664, 0.9985], ["Ga", 0.8364, 0.1669, 0.0011], ["N", 0.1679, 0.6709, 0.0132], ["N", 0.3293, 0.0028, 0.0156], ["N", 0.1665, 0.1706, 0.0142], ["N", 0.3364, 0.5043, 0.0132], ["N", 0.5021, 0.8328, 0.0142], ["N", 0.5004, 0.3349, 0.0152], ["N", 0.6685, 0.6688, 0.0137], ["N", 0.8347, 0.9992, 0.0139], ["N", 0.669, 0.1679, 0.0155], ["N", 0.8367, 0.5008, 0.0144], ["N", 0.9987, 0.8325, 0.0129], ["N", 0.003, 0.3354, 0.0137], ["Ga", 0.1669, 0.6674, 0.0566], ["Ga", 0.3316, 0.0001, 0.0581], ["Ga", 0.1664, 0.1674, 0.0572], ["Ga", 0.3338, 0.5006, 0.0568], ["Ga", 0.5006, 0.8318, 0.0573], ["Ga", 0.4999, 0.3335, 0.0578], ["Ga", 0.6674, 0.6672, 0.0568], ["Ga", 0.8334, 0.9993, 0.057], ["Ga", 0.6679, 0.1676, 0.0581], ["Ga", 0.8346, 0.5007, 0.0572], ["Ga", 0.9996, 0.8327, 0.0565], ["Ga", 0.0008, 0.334, 0.057], ["N", 0.0, 0.5, 0.0714], ["N", 0.1667, 0.8333, 0.0714], ["N", 0.0, 0.0, 0.0714], ["N", 0.1667, 0.3333, 0.0714], ["N", 0.3333, 0.6667, 0.0714], ["N", 0.3333, 0.1667, 0.0714], ["N", 0.5, 0.5, 0.0714], ["N", 0.6667, 0.8333, 0.0714], ["N", 0.5, 0.0, 0.0714], ["N", 0.6667, 0.3333, 0.0714], ["N", 0.8333, 0.6667, 0.0714], ["N", 0.8333, 0.1667, 0.0714], ["Ga", 0.0, 0.5, 0.1145], ["Ga", 0.1667, 0.8333, 0.1145], ["Ga", 0.0, 0.0, 0.1145], ["Ga", 0.1667, 0.3333, 0.1145], ["Ga", 0.3333, 0.6667, 0.1145], ["Ga", 0.3333, 0.1667, 0.1145], ["Ga", 0.5, 0.5, 0.1145], ["Ga", 0.6667, 0.8333, 0.1145], ["Ga", 0.5, 0.0, 0.1145], ["Ga", 0.6667, 0.3333, 0.1145], ["Ga", 0.8333, 0.6667, 0.1145], ["Ga", 0.8333, 0.1667, 0.1145], ["N", 0.1667, 0.6667, 0.1286], ["N", 0.3333, 1.0, 0.1286], ["N", 0.1667, 0.1667, 0.1286], ["N", 0.3333, 0.5, 0.1286], ["N", 0.5, 0.8333, 0.1286], ["N", 0.5, 0.3333, 0.1286], ["N", 0.6667, 0.6667, 0.1286], ["N", 0.8333, 1.0, 0.1286], ["N", 0.6667, 0.1667, 0.1286], ["N", 0.8333, 0.5, 0.1286], ["N", 0.0, 0.8333, 0.1286], ["N", 1.0, 0.3333, 0.1286], ["Ga", 0.1667, 0.6667, 0.1718], ["Ga", 0.3333, 1.0, 0.1718], ["Ga", 0.1667, 0.1667, 0.1718], ["Ga", 0.3333, 0.5, 0.1718], ["Ga", 0.5, 0.8333, 0.1718], ["Ga", 0.5, 0.3333, 0.1718], ["Ga", 0.6667, 0.6667, 0.1718], ["Ga", 0.8333, 1.0, 0.1718], ["Ga", 0.6667, 0.1667, 0.1718], ["Ga", 0.8333, 0.5, 0.1718], ["Ga", 0.0, 0.8333, 0.1718], ["Ga", 1.0, 0.3333, 0.1718], ["N", 0.0, 0.5, 0.1859], ["N", 0.1667, 0.8333, 0.1859], ["N", 0.0, 0.0, 0.1859], ["N", 0.1667, 0.3333, 0.1859], ["N", 0.3333, 0.6667, 0.1859], ["N", 0.3333, 0.1667, 0.1859], ["N", 0.5, 0.5, 0.1859], ["N", 0.6667, 0.8333, 0.1859], ["N", 0.5, 0.0, 0.1859], ["N", 0.6667, 0.3333, 0.1859], ["N", 0.8333, 0.6667, 0.1859], ["N", 0.8333, 0.1667, 0.1859], ["Ga", 0.0, 0.5, 0.2291], ["Ga", 0.1667, 0.8333, 0.2291], ["Ga", 0.0, 0.0, 0.2291], ["Ga", 0.1667, 0.3333, 0.2291], ["Ga", 0.3333, 0.6667, 0.2291], ["Ga", 0.3333, 0.1667, 0.2291], ["Ga", 0.5, 0.5, 0.2291], ["Ga", 0.6667, 0.8333, 0.2291], ["Ga", 0.5, 0.0, 0.2291], ["Ga", 0.6667, 0.3333, 0.2291], ["Ga", 0.8333, 0.6667, 0.2291], ["Ga", 0.8333, 0.1667, 0.2291], ["N", 0.1667, 0.6667, 0.2432], ["N", 0.3333, 1.0, 0.2432], ["N", 0.1667, 0.1667, 0.2432], ["N", 0.3333, 0.5, 0.2432], ["N", 0.5, 0.8333, 0.2432], ["N", 0.5, 0.3333, 0.2432], ["N", 0.6667, 0.6667, 0.2432], ["N", 0.8333, 1.0, 0.2432], ["N", 0.6667, 0.1667, 0.2432], ["N", 0.8333, 0.5, 0.2432], ["N", 0.0, 0.8333, 0.2432], ["N", 1.0, 0.3333, 0.2432], ["H", 0.3333, 1.0, 0.2657], ["H", 0.1667, 0.1667, 0.2657], ["H", 0.3333, 0.5, 0.2657], ["H", 0.5, 0.8333, 0.2657], ["H", 0.6667, 0.6667, 0.2657], ["H", 0.6667, 0.1667, 0.2657], ["H", 0.8333, 0.5, 0.2657], ["H", 0.0, 0.8333, 0.2657], ["H", 1.0, 0.3333, 0.2657], ["O", 0.1267, 0.8027, 0.6572], ["Hf", 0.6699, 0.545, 0.6796], ["O", 0.7231, 0.2916, 0.9126], ["O", 0.2406, 0.1817, 0.9087], ["O", 0.783, 0.741, 0.7035], ["O", 0.1139, 0.5481, 0.833], ["O", 0.2841, 0.7985, 0.8547], ["O", 0.9735, 0.4799, 0.6629], ["O", 0.2137, 0.5519, 0.7122], ["O", 0.8197, 0.9157, 0.8908], ["O", 0.7278, 0.8207, 0.7721], ["O", 0.2245, 0.693, 0.9086], ["O", 0.4223, 0.3462, 0.8545], ["Hf", 0.6597, 0.146, 0.9435], ["O", 0.1395, 0.0264, 0.8044], ["Hf", 0.655, 0.8287, 0.9161], ["O", 0.7207, 0.944, 0.7261], ["O", 0.0161, 0.7069, 0.7077], ["Hf", 0.1354, 0.8528, 0.7399], ["O", 0.3142, 0.3356, 0.7109], ["O", 0.2017, 0.3685, 0.9572], ["Nb", 0.3511, 0.3495, 0.9362], ["O", 0.6576, 0.318, 0.9618], ["O", 0.674, 0.3726, 0.6568], ["Hf", 0.1664, 0.1808, 0.6864], ["Hf", 0.4873, 0.5497, 0.871], ["Hf", 0.7844, 0.3168, 0.6854], ["O", 0.0115, 0.0119, 0.6587], ["O", 0.8333, 0.6776, 0.6537], ["O", 0.6545, 0.6467, 0.9051], ["O", 0.4654, 0.6285, 0.7529], ["Hf", 0.7092, 0.4836, 0.9305], ["Hf", 0.2143, 0.4585, 0.8036], ["O", 0.1514, 0.9925, 0.7027], ["Hf", 0.1875, 0.8931, 0.83], ["O", 0.1673, 0.7112, 0.7582], ["O", 0.4987, 0.2788, 0.7507], ["Nb", 0.0235, 0.3203, 0.7418], ["O", 0.3344, 0.6722, 0.7919], ["Hf", 0.3836, 0.0385, 0.6933], ["O", 0.0314, 0.0092, 0.9594], ["Hf", 0.7619, 0.9569, 0.8472], ["O", 0.8473, 0.4462, 0.8422], ["Hf", 0.357, 0.8634, 0.9344], ["O", 0.0275, 0.4365, 0.7811], ["O", 0.0353, 0.2259, 0.7081], ["O", 0.483, 0.0082, 0.9652], ["Hf", 0.2796, 0.2226, 0.8215], ["O", 0.5073, 0.3624, 0.9102], ["Hf", 0.4301, 0.4248, 0.7508], ["O", 0.6653, 0.5677, 0.851], ["Hf", 0.8548, 0.7417, 0.8793], ["O", 0.2932, 0.6358, 0.6579], ["O", 0.295, 0.8328, 0.7066], ["Hf", 0.9696, 0.5485, 0.805], ["O", 0.859, 0.8373, 0.8394], ["O", 0.7845, 0.1558, 0.6624], ["O", 0.1952, 0.8738, 0.9576], ["O", 0.8122, 0.6255, 0.9594], ["Hf", 0.3572, 0.5243, 0.6862], ["O", 0.3417, 0.4856, 0.9074], ["O", 0.5948, 0.138, 0.7022], ["O", 0.3692, 0.5705, 0.8398], ["Hf", 0.9755, 0.8322, 0.6808], ["Hf", 0.4158, 0.1854, 0.8839], ["O", 0.6722, 0.1843, 0.7703], ["Hf", 0.7164, 0.0097, 0.7737], ["O", 0.5328, 0.5508, 0.7086], ["O", 0.985, 0.88, 0.754], ["O", 0.3336, 0.1503, 0.6629], ["O", 0.5606, 0.9496, 0.9171], ["O", 0.2129, 0.3463, 0.6589], ["Hf", 0.7022, 0.3876, 0.7513], ["O", 0.8627, 0.0254, 0.807], ["O", 0.4682, 0.9666, 0.6607], ["Nb", 0.651, 0.7371, 0.7336], ["O", 0.0263, 0.4364, 0.8943], ["Hf", 0.632, 0.3901, 0.8311], ["O", 0.1449, 0.285, 0.8267], ["O", 0.8205, 0.1571, 0.9607], ["O", 0.0303, 0.7496, 0.8591], ["O", 0.3172, 0.1866, 0.9605], ["Nb", 0.152, 0.0023, 0.9326], ["Hf", 0.1446, 0.6525, 0.6843], ["O", 0.5028, 0.5234, 0.6552], ["O", 0.6765, 0.8311, 0.958], ["O", 0.5667, 0.7805, 0.866], ["Hf", 0.8253, 0.3157, 0.8758], ["O", 0.3744, 0.394, 0.7942], ["Hf", 0.1645, 0.5098, 0.9323], ["O", 0.3318, 0.0262, 0.7411], ["O", 0.027, 0.8767, 0.907], ["O", 0.496, 0.7552, 0.7059], ["O", 0.6042, 0.2492, 0.8623], ["O", 0.0253, 0.497, 0.9589], ["Hf", 0.9275, 0.8883, 0.7948], ["O", 0.8812, 0.3644, 0.7263], ["O", 0.3265, 0.6827, 0.9575], ["O", 0.5051, 0.4753, 0.9594], ["Hf", 0.3508, 0.7294, 0.7464], ["O", 0.207, 0.3899, 0.7588], ["O", 0.6745, 0.8631, 0.6573], ["Hf", 0.628, 0.9565, 0.6868], ["O", 0.6086, 0.9331, 0.8165], ["O", 0.9079, 0.1614, 0.7602], ["Hf", 0.464, 0.0857, 0.7755], ["O", 0.7208, 0.4423, 0.7082], ["O", 0.018, 0.7516, 0.8027], ["Hf", 0.4198, 0.7753, 0.8292], ["O", 0.7646, 0.4592, 0.7928], ["O", 0.3465, 0.0182, 0.9115], ["O", 0.8522, 0.5671, 0.8977], ["O", 0.2704, 0.0726, 0.8535], ["O", 0.3509, 0.9298, 0.8054], ["O", 0.5034, 0.919, 0.7595], ["Hf", 0.1019, 0.628, 0.8725], ["O", 0.8104, 0.1426, 0.8633], ["O", 0.6488, 0.5493, 0.7542], ["O", 0.4738, 0.2255, 0.8078]]}, "structure_after_r2scan": {"lattice_angstrom": [[9.567, 5.524, 0.0], [-9.567, 5.524, 0.0], [0.0, 0.0, 45.354]], "sites_fractional": [["Ga", 0.9934, 0.4949, 0.6209], ["Ga", 0.1612, 0.8297, 0.6177], ["Ga", 0.9988, 0.0028, 0.6181], ["Ga", 0.17, 0.3351, 0.6192], ["Ga", 0.3283, 0.6642, 0.6182], ["Ga", 0.3334, 0.164, 0.6213], ["Ga", 0.4966, 0.5007, 0.6155], ["Ga", 0.6655, 0.8329, 0.6183], ["Ga", 0.493, 0.9934, 0.6202], ["Ga", 0.6632, 0.3346, 0.6173], ["Ga", 0.8333, 0.6668, 0.614], ["Ga", 0.8253, 0.1613, 0.6217], ["N", 0.1594, 0.6612, 0.6048], ["N", 0.33, 0.9975, 0.6054], ["N", 0.1691, 0.1676, 0.6053], ["N", 0.3301, 0.5005, 0.6032], ["N", 0.4959, 0.8305, 0.6047], ["N", 0.4947, 0.3305, 0.6044], ["N", 0.6654, 0.6679, 0.6029], ["N", 0.8324, 0.0024, 0.6048], ["N", 0.6606, 0.1635, 0.6057], ["N", 0.8333, 0.498, 0.6034], ["N", 0.9997, 0.8371, 0.6033], ["N", 0.9965, 0.3287, 0.6071], ["Ga", 0.1652, 0.6654, 0.5617], ["Ga", 0.3334, 0.0003, 0.562], ["Ga", 0.1678, 0.1671, 0.562], ["Ga", 0.3323, 0.5001, 0.5608], ["Ga", 0.4993, 0.8331, 0.5617], ["Ga", 0.4987, 0.332, 0.5614], ["Ga", 0.6663, 0.6675, 0.5605], ["Ga", 0.8335, 0.001, 0.5617], ["Ga", 0.6659, 0.1655, 0.5622], ["Ga", 0.8341, 0.4992, 0.5608], ["Ga", 0.0009, 0.8349, 0.5607], ["Ga", 0.9992, 0.3325, 0.5627], ["N", 0.0, 0.5, 0.5473], ["N", 0.1667, 0.8333, 0.5473], ["N", 0.0, 0.0, 0.5473], ["N", 0.1667, 0.3333, 0.5473], ["N", 0.3333, 0.6667, 0.5473], ["N", 0.3333, 0.1667, 0.5473], ["N", 0.5, 0.5, 0.5473], ["N", 0.6667, 0.8333, 0.5473], ["N", 0.5, 0.0, 0.5473], ["N", 0.6667, 0.3333, 0.5473], ["N", 0.8333, 0.6667, 0.5473], ["N", 0.8333, 0.1667, 0.5473], ["Ga", 0.0, 0.5, 0.5041], ["Ga", 0.1667, 0.8333, 0.5041], ["Ga", 0.0, 0.0, 0.5041], ["Ga", 0.1667, 0.3333, 0.5041], ["Ga", 0.3333, 0.6667, 0.5041], ["Ga", 0.3333, 0.1667, 0.5041], ["Ga", 0.5, 0.5, 0.5041], ["Ga", 0.6667, 0.8333, 0.5041], ["Ga", 0.5, 0.0, 0.5041], ["Ga", 0.6667, 0.3333, 0.5041], ["Ga", 0.8333, 0.6667, 0.5041], ["Ga", 0.8333, 0.1667, 0.5041], ["N", 0.1667, 0.6667, 0.49], ["N", 0.3333, 1.0, 0.49], ["N", 0.1667, 0.1667, 0.49], ["N", 0.3333, 0.5, 0.49], ["N", 0.5, 0.8333, 0.49], ["N", 0.5, 0.3333, 0.49], ["N", 0.6667, 0.6667, 0.49], ["N", 0.8333, 1.0, 0.49], ["N", 0.6667, 0.1667, 0.49], ["N", 0.8333, 0.5, 0.49], ["N", 0.0, 0.8333, 0.49], ["N", 1.0, 0.3333, 0.49], ["Ga", 0.1667, 0.6667, 0.4468], ["Ga", 0.3333, 1.0, 0.4468], ["Ga", 0.1667, 0.1667, 0.4468], ["Ga", 0.3333, 0.5, 0.4468], ["Ga", 0.5, 0.8333, 0.4468], ["Ga", 0.5, 0.3333, 0.4468], ["Ga", 0.6667, 0.6667, 0.4468], ["Ga", 0.8333, 1.0, 0.4468], ["Ga", 0.6667, 0.1667, 0.4468], ["Ga", 0.8333, 0.5, 0.4468], ["Ga", 0.0, 0.8333, 0.4468], ["Ga", 1.0, 0.3333, 0.4468], ["N", 0.0, 0.5, 0.4327], ["N", 0.1667, 0.8333, 0.4327], ["N", 0.0, 0.0, 0.4327], ["N", 0.1667, 0.3333, 0.4327], ["N", 0.3333, 0.6667, 0.4327], ["N", 0.3333, 0.1667, 0.4327], ["N", 0.5, 0.5, 0.4327], ["N", 0.6667, 0.8333, 0.4327], ["N", 0.5, 0.0, 0.4327], ["N", 0.6667, 0.3333, 0.4327], ["N", 0.8333, 0.6667, 0.4327], ["N", 0.8333, 0.1667, 0.4327], ["Ga", 0.0, 0.5, 0.3896], ["Ga", 0.1667, 0.8333, 0.3896], ["Ga", 0.0, 0.0, 0.3896], ["Ga", 0.1667, 0.3333, 0.3896], ["Ga", 0.3333, 0.6667, 0.3896], ["Ga", 0.3333, 0.1667, 0.3896], ["Ga", 0.5, 0.5, 0.3896], ["Ga", 0.6667, 0.8333, 0.3896], ["Ga", 0.5, 0.0, 0.3896], ["Ga", 0.6667, 0.3333, 0.3896], ["Ga", 0.8333, 0.6667, 0.3896], ["Ga", 0.8333, 0.1667, 0.3896], ["N", 0.1667, 0.6667, 0.3755], ["N", 0.3333, 1.0, 0.3755], ["N", 0.1667, 0.1667, 0.3755], ["N", 0.3333, 0.5, 0.3755], ["N", 0.5, 0.8333, 0.3755], ["N", 0.5, 0.3333, 0.3755], ["N", 0.6667, 0.6667, 0.3755], ["N", 0.8333, 1.0, 0.3755], ["N", 0.6667, 0.1667, 0.3755], ["N", 0.8333, 0.5, 0.3755], ["N", 0.0, 0.8333, 0.3755], ["N", 1.0, 0.3333, 0.3755], ["H", 0.3333, 1.0, 0.353], ["H", 0.1667, 0.1667, 0.353], ["H", 0.3333, 0.5, 0.353], ["H", 0.5, 0.8333, 0.353], ["H", 0.6667, 0.6667, 0.353], ["H", 0.6667, 0.1667, 0.353], ["H", 0.8333, 0.5, 0.353], ["H", 0.0, 0.8333, 0.353], ["H", 1.0, 0.3333, 0.353], ["Ga", 0.0032, 0.5009, 0.9986], ["Ga", 0.1699, 0.8379, 0.9989], ["Ga", 0.0037, 0.0017, 0.9996], ["Ga", 0.1711, 0.3369, 0.9992], ["Ga", 0.337, 0.6706, 0.9989], ["Ga", 0.3363, 0.1707, 0.0011], ["Ga", 0.5056, 0.5021, 0.0011], ["Ga", 0.6716, 0.8343, 0.998], ["Ga", 0.5, 0.0013, 0.005], ["Ga", 0.6691, 0.3345, 0.0017], ["Ga", 0.8335, 0.6629, 0.9982], ["Ga", 0.8377, 0.1665, 0.0012], ["N", 0.1699, 0.671, 0.0131], ["N", 0.3315, 0.0028, 0.0154], ["N", 0.1681, 0.1705, 0.0141], ["N", 0.3371, 0.5039, 0.0134], ["N", 0.5042, 0.8331, 0.0141], ["N", 0.5027, 0.3348, 0.0152], ["N", 0.6707, 0.6687, 0.0138], ["N", 0.8371, 0.999, 0.0138], ["N", 0.671, 0.1681, 0.0156], ["N", 0.8383, 0.5, 0.0142], ["N", 0.0007, 0.8321, 0.0127], ["N", 0.005, 0.3351, 0.0136], ["Ga", 0.167, 0.6674, 0.0564], ["Ga", 0.3318, 0.0002, 0.0579], ["Ga", 0.1664, 0.1674, 0.0571], ["Ga", 0.3336, 0.5006, 0.0568], ["Ga", 0.5008, 0.8319, 0.0571], ["Ga", 0.5003, 0.3334, 0.0577], ["Ga", 0.6678, 0.6674, 0.0567], ["Ga", 0.8336, 0.9993, 0.0568], ["Ga", 0.668, 0.1677, 0.058], ["Ga", 0.8347, 0.5006, 0.0569], ["Ga", 0.9998, 0.8327, 0.0563], ["Ga", 0.001, 0.334, 0.0568], ["N", 0.0, 0.5, 0.0714], ["N", 0.1667, 0.8333, 0.0714], ["N", 0.0, 0.0, 0.0714], ["N", 0.1667, 0.3333, 0.0714], ["N", 0.3333, 0.6667, 0.0714], ["N", 0.3333, 0.1667, 0.0714], ["N", 0.5, 0.5, 0.0714], ["N", 0.6667, 0.8333, 0.0714], ["N", 0.5, 0.0, 0.0714], ["N", 0.6667, 0.3333, 0.0714], ["N", 0.8333, 0.6667, 0.0714], ["N", 0.8333, 0.1667, 0.0714], ["Ga", 0.0, 0.5, 0.1145], ["Ga", 0.1667, 0.8333, 0.1145], ["Ga", 0.0, 0.0, 0.1145], ["Ga", 0.1667, 0.3333, 0.1145], ["Ga", 0.3333, 0.6667, 0.1145], ["Ga", 0.3333, 0.1667, 0.1145], ["Ga", 0.5, 0.5, 0.1145], ["Ga", 0.6667, 0.8333, 0.1145], ["Ga", 0.5, 0.0, 0.1145], ["Ga", 0.6667, 0.3333, 0.1145], ["Ga", 0.8333, 0.6667, 0.1145], ["Ga", 0.8333, 0.1667, 0.1145], ["N", 0.1667, 0.6667, 0.1286], ["N", 0.3333, 1.0, 0.1286], ["N", 0.1667, 0.1667, 0.1286], ["N", 0.3333, 0.5, 0.1286], ["N", 0.5, 0.8333, 0.1286], ["N", 0.5, 0.3333, 0.1286], ["N", 0.6667, 0.6667, 0.1286], ["N", 0.8333, 1.0, 0.1286], ["N", 0.6667, 0.1667, 0.1286], ["N", 0.8333, 0.5, 0.1286], ["N", 0.0, 0.8333, 0.1286], ["N", 1.0, 0.3333, 0.1286], ["Ga", 0.1667, 0.6667, 0.1718], ["Ga", 0.3333, 1.0, 0.1718], ["Ga", 0.1667, 0.1667, 0.1718], ["Ga", 0.3333, 0.5, 0.1718], ["Ga", 0.5, 0.8333, 0.1718], ["Ga", 0.5, 0.3333, 0.1718], ["Ga", 0.6667, 0.6667, 0.1718], ["Ga", 0.8333, 1.0, 0.1718], ["Ga", 0.6667, 0.1667, 0.1718], ["Ga", 0.8333, 0.5, 0.1718], ["Ga", 0.0, 0.8333, 0.1718], ["Ga", 1.0, 0.3333, 0.1718], ["N", 0.0, 0.5, 0.1859], ["N", 0.1667, 0.8333, 0.1859], ["N", 0.0, 0.0, 0.1859], ["N", 0.1667, 0.3333, 0.1859], ["N", 0.3333, 0.6667, 0.1859], ["N", 0.3333, 0.1667, 0.1859], ["N", 0.5, 0.5, 0.1859], ["N", 0.6667, 0.8333, 0.1859], ["N", 0.5, 0.0, 0.1859], ["N", 0.6667, 0.3333, 0.1859], ["N", 0.8333, 0.6667, 0.1859], ["N", 0.8333, 0.1667, 0.1859], ["Ga", 0.0, 0.5, 0.2291], ["Ga", 0.1667, 0.8333, 0.2291], ["Ga", 0.0, 0.0, 0.2291], ["Ga", 0.1667, 0.3333, 0.2291], ["Ga", 0.3333, 0.6667, 0.2291], ["Ga", 0.3333, 0.1667, 0.2291], ["Ga", 0.5, 0.5, 0.2291], ["Ga", 0.6667, 0.8333, 0.2291], ["Ga", 0.5, 0.0, 0.2291], ["Ga", 0.6667, 0.3333, 0.2291], ["Ga", 0.8333, 0.6667, 0.2291], ["Ga", 0.8333, 0.1667, 0.2291], ["N", 0.1667, 0.6667, 0.2432], ["N", 0.3333, 1.0, 0.2432], ["N", 0.1667, 0.1667, 0.2432], ["N", 0.3333, 0.5, 0.2432], ["N", 0.5, 0.8333, 0.2432], ["N", 0.5, 0.3333, 0.2432], ["N", 0.6667, 0.6667, 0.2432], ["N", 0.8333, 1.0, 0.2432], ["N", 0.6667, 0.1667, 0.2432], ["N", 0.8333, 0.5, 0.2432], ["N", 0.0, 0.8333, 0.2432], ["N", 1.0, 0.3333, 0.2432], ["H", 0.3333, 1.0, 0.2657], ["H", 0.1667, 0.1667, 0.2657], ["H", 0.3333, 0.5, 0.2657], ["H", 0.5, 0.8333, 0.2657], ["H", 0.6667, 0.6667, 0.2657], ["H", 0.6667, 0.1667, 0.2657], ["H", 0.8333, 0.5, 0.2657], ["H", 0.0, 0.8333, 0.2657], ["H", 1.0, 0.3333, 0.2657], ["O", 0.1297, 0.8007, 0.6579], ["Hf", 0.6719, 0.5439, 0.6801], ["O", 0.7409, 0.2986, 0.9127], ["O", 0.2479, 0.1826, 0.9086], ["O", 0.7852, 0.7392, 0.7042], ["O", 0.1221, 0.555, 0.833], ["O", 0.2868, 0.8001, 0.8555], ["O", 0.9743, 0.4783, 0.6631], ["O", 0.2153, 0.5489, 0.7128], ["O", 0.8267, 0.9135, 0.8907], ["O", 0.7324, 0.821, 0.7718], ["O", 0.2257, 0.6934, 0.9088], ["O", 0.4304, 0.3484, 0.8554], ["Hf", 0.6653, 0.1459, 0.9424], ["O", 0.1455, 0.0321, 0.805], ["Hf", 0.6617, 0.8258, 0.9158], ["O", 0.7217, 0.9443, 0.7261], ["O", 0.019, 0.7059, 0.7087], ["Hf", 0.1384, 0.8511, 0.7411], ["O", 0.3183, 0.3333, 0.711], ["O", 0.2048, 0.3672, 0.9571], ["Nb", 0.3581, 0.3513, 0.9362], ["O", 0.6619, 0.3166, 0.9614], ["O", 0.6751, 0.371, 0.6572], ["Hf", 0.1698, 0.1791, 0.6867], ["Hf", 0.494, 0.551, 0.8709], ["Hf", 0.7847, 0.3144, 0.6859], ["O", 0.0141, 0.0096, 0.6592], ["O", 0.8366, 0.6771, 0.6544], ["O", 0.6645, 0.6441, 0.9056], ["O", 0.4694, 0.6282, 0.7535], ["Hf", 0.7228, 0.4839, 0.9292], ["Hf", 0.2214, 0.4588, 0.8041], ["O", 0.1574, 0.9916, 0.703], ["Hf", 0.1939, 0.8967, 0.8301], ["O", 0.1656, 0.7046, 0.7592], ["O", 0.502, 0.2784, 0.7518], ["Nb", 0.0289, 0.3207, 0.7421], ["O", 0.3381, 0.6721, 0.7922], ["Hf", 0.3823, 0.0346, 0.6938], ["O", 0.0371, 0.0081, 0.9593], ["Hf", 0.7651, 0.9549, 0.8469], ["O", 0.8583, 0.4475, 0.8416], ["Hf", 0.3635, 0.8635, 0.9339], ["O", 0.0338, 0.4332, 0.7814], ["O", 0.0409, 0.226, 0.7084], ["O", 0.4902, 0.0088, 0.9649], ["Hf", 0.2886, 0.2263, 0.8222], ["O", 0.5165, 0.361, 0.9115], ["Hf", 0.4331, 0.4232, 0.7512], ["O", 0.674, 0.5686, 0.8514], ["Hf", 0.8622, 0.7441, 0.8783], ["O", 0.2938, 0.6337, 0.6583], ["O", 0.2959, 0.8293, 0.7078], ["Hf", 0.9831, 0.5546, 0.8037], ["O", 0.8608, 0.8362, 0.8386], ["O", 0.7851, 0.1538, 0.6625], ["O", 0.2026, 0.8754, 0.9576], ["O", 0.8166, 0.622, 0.9592], ["Hf", 0.3595, 0.5221, 0.6865], ["O", 0.3511, 0.4875, 0.9075], ["O", 0.5951, 0.1355, 0.7026], ["O", 0.3756, 0.5721, 0.8399], ["Hf", 0.9786, 0.8307, 0.6818], ["Hf", 0.4233, 0.1876, 0.8842], ["O", 0.6767, 0.183, 0.7713], ["Hf", 0.7197, 0.0102, 0.7736], ["O", 0.535, 0.5495, 0.7091], ["O", 0.9908, 0.8873, 0.7533], ["O", 0.3358, 0.1481, 0.6628], ["O", 0.5671, 0.9478, 0.9171], ["O", 0.2148, 0.3436, 0.6591], ["Hf", 0.7059, 0.3902, 0.7517], ["O", 0.8662, 0.0277, 0.807], ["O", 0.4666, 0.9629, 0.661], ["Nb", 0.653, 0.7374, 0.7339], ["O", 0.0338, 0.4361, 0.8938], ["Hf", 0.6448, 0.3936, 0.8312], ["O", 0.1548, 0.2893, 0.8282], ["O", 0.8218, 0.1553, 0.9609], ["O", 0.0344, 0.7534, 0.8578], ["O", 0.322, 0.1876, 0.9607], ["Nb", 0.1595, 0.0037, 0.9325], ["Hf", 0.1453, 0.649, 0.6852], ["O", 0.5051, 0.5222, 0.6556], ["O", 0.6815, 0.8303, 0.958], ["O", 0.5717, 0.7785, 0.8671], ["Hf", 0.834, 0.3149, 0.875], ["O", 0.3813, 0.3966, 0.7948], ["Hf", 0.1688, 0.5096, 0.9319], ["O", 0.3343, 0.0237, 0.742], ["O", 0.0366, 0.8781, 0.9067], ["O", 0.4972, 0.7536, 0.7065], ["O", 0.6148, 0.2542, 0.8632], ["O", 0.0303, 0.4955, 0.9588], ["Hf", 0.9353, 0.8942, 0.7944], ["O", 0.8853, 0.3639, 0.7263], ["O", 0.3308, 0.683, 0.9576], ["O", 0.5039, 0.4768, 0.9605], ["Hf", 0.3537, 0.7281, 0.7472], ["O", 0.2121, 0.3867, 0.7592], ["O", 0.6726, 0.8587, 0.6577], ["Hf", 0.6275, 0.9543, 0.687], ["O", 0.6109, 0.9286, 0.8168], ["O", 0.9124, 0.1605, 0.7601], ["Hf", 0.4693, 0.0867, 0.776], ["O", 0.7238, 0.4416, 0.7086], ["O", 0.0273, 0.7592, 0.8015], ["Hf", 0.4209, 0.7749, 0.8297], ["O", 0.7767, 0.4648, 0.7926], ["O", 0.3561, 0.0215, 0.9118], ["O", 0.8718, 0.5738, 0.8972], ["O", 0.2797, 0.0754, 0.8536], ["O", 0.3575, 0.9309, 0.806], ["O", 0.5059, 0.918, 0.7598], ["Hf", 0.1006, 0.6289, 0.873], ["O", 0.8135, 0.1384, 0.8641], ["O", 0.6521, 0.548, 0.7545], ["O", 0.4844, 0.2289, 0.8085]]}, "definitions": "The barrier for holes is the channel's valence edge less the insulator's, and that for electrons is the insulator's conduction edge less the channel's. By our own rule, the glass's valence edge passes over one filled level for every 20 anions, which in oxides usually puts it 0.2 to 0.7 eV under the highest, and with nitrogen can put it further. Its conduction edge passes over up to as many empty levels that are spread over fewer than ten atoms.", "run_times": ["r²SCAN and HSE06 on the channel's crystal (4 atoms): 11 s on 16 vCPUs (Intel Xeon).", "melt, quench and vibrations of the glass with PET-MAD, 6 runs (110 atoms): 1,547 to 1,748 s each on 4 vCPUs (AMD EPYC).", "r²SCAN relaxation of the glass in the DFT code, 6 runs (110 atoms): 543 to 1,457 s each on 16 vCPUs (Intel Xeon).", "levels of the glass in the DFT code, once with HSE06 and twice with dielectric-dependent PBE0, 6 runs (110 atoms): 823 to 1,585 s each on 16 vCPUs (Intel Xeon).", "melt and quench of the insulator on the channel with PET-MAD, 10 runs (287 atoms): 1,143 to 1,571 s each on 16 vCPUs (AMD EPYC).", "r²SCAN relaxation of the stack in the DFT code, 10 runs (377 atoms): 505 to 2,061 s each on 16 vCPUs (Intel Xeon)."]}